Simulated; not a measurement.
{"formula": "Ga2O3", "space_group": "Pbcn", "property": "point defect", "of": {"defect": "S on O's site", "site": ["O", "8d", 0.1538, 0.3925, 0.3971]}, "method": {"name": "HSE06 supercell at one k-point, with the atoms held where r²SCAN left them after a search in PBEsol, and corrected for its size", "program": "VASP 6.6.1, with our DFT code for the band gap and the permittivities, and pydefect 0.10.1 for the correction"}, "notes": ["No charge more positive than +4 was calculated, though it may reach one, so a level may be missing. An electron that might trap itself beside it wasn't sought. Only the nearest neighbours are listed, so longer bonds may be left out.", "The remaining notes are on the crystal's structure and ground state.", "The gap in r²SCAN is typically 20 to 30% too narrow, by our tests."], "caution": "Some of these results are doubtful; see the notes after them.", "values": {"host_band_gap_eV": 4.3, "stable_charges": [4, 2, 0], "further_charges_may_be_stable": true, "transition_levels": [{"charges": "+4/+2", "above_valence_band_eV": 1.62, "below_conduction_band_eV": 2.68}, {"charges": "+2/0", "above_valence_band_eV": 1.87, "below_conduction_band_eV": 2.42}]}, "structure": {"cell": {"a": 7.351, "b": 4.996, "c": 5.11}, "sites": [["Ga", "8d", 0.1138, 0.2473, 0.0286], ["O", "4c", 0, 0.9525, 0.25], ["O", "8d", 0.1538, 0.3925, 0.3971]], "relaxed_in": "r²SCAN", "starting_structure": "a calculated one from the Materials Cloud three-dimensional crystals database, as copied in the data set Massive Atomic Diversity"}, "ground_state": {"method": "r²SCAN", "program": "our DFT code", "energy_above_hull_meV_per_atom": 77, "magnetic_order": "none"}, "notes_on_the_results": {"notes": ["Charges from +4 to −2 were calculated, in a supercell of 80 atoms whose images lie 10.0 Å apart. There, at one mean-value k-point, away from Γ, VASP relaxed 24 defect structures with PBEsol, and then, with r²SCAN, the best at each charge that the defect held. A relaxation stops, often at its first step in the second functional, once it is predicted to gain under 4 meV more in the first or 8 meV in the second, and that gain is counted. One that runs out of steps may have up to 50 meV left. The size correction (after Kumagai and Oba) uses a static permittivity of 13.2 to 19.3 by axis. Of two sites it is on the one that is lowest at a charge of 0, by 0.58 eV in PBEsol. Its other charges were started only there, and on another site its levels may differ.", "VASP then ran HSE06 on five of the defect's structures and on the perfect cell, with the atoms held. Those are the states that were stable in r²SCAN or might become so, and the hybrid hasn't tested any other charge. The valence-band top is the perfect cell's highest level, moved by r²SCAN's step from its k-point to the true top, and the gap of 4.3 eV is HSE06's by our DFT code.", "As the Fermi level rises through the gap, the defect's charge goes from +4 to +2, then 0. (+4/+2) lies 1.62 eV above the valence-band top and 2.68 eV below the conduction-band bottom. It takes more than one electron at once (negative U), and there the charge +3 lies 1.16 eV higher. (+2/0) lies 1.87 eV above the valence-band top and 2.42 eV below the conduction-band bottom. It takes more than one electron at once (negative U), and there the charge +1 lies 0.45 eV higher. No negative state was found to be stable in the gap.", "Counting from the valence-band top, the study from r²SCAN's energies, in the same gap, has (+4/+2) at 1.47 eV; (+2/0) at 1.82 eV.", "At a charge of 0, it has 4 Ga at 2.17 to 2.26 Å, where O had 4 Ga at 1.94 to 2.13 Å. At a charge of +2, it has 1 O at 1.69 Å and 1 Ga at 2.15 Å, where O had 4 Ga at 1.94 to 2.13 Å (of which 3 Ga are now 2.27 to 2.91 Å away), and lies 0.6 Å off the site. At a charge of +4, it has 2 O at 1.56 to 1.61 Å and 1 Ga at 2.23 Å, where O had 4 Ga at 1.94 to 2.13 Å (of which 3 Ga are now 2.48 to 2.82 Å away), and lies 1.0 Å off the site, and one Ga atom has moved 1.1 Å off its site.", "At a charge of +2, HSE06 leaves a force of 0.8 eV/Å, net of any in the perfect cell, on an atom, so that state might gain up to some tenths of an eV by relaxing.", "HSE06 often makes so wide a gap too narrow, by a few tenths of an eV or, in the widest, by over 2 eV, so levels may lie further from one edge or both than is given, and one just inside the true gap may be missed.", "The remaining notes are on the crystal's structure and ground state.", "The crystal lies 77 meV per atom above another structure of this formula, a measured one (COD 2004987) in space group C2/m."], "on_the_method": {"known_error": "This sort of defect wasn't checked systematically, but donors' levels deeper than 0.1 eV were 0.3 eV from measured ones on average, and anion vacancies' 0.5 eV."}}, "run_times": {"this_property": ["Our DFT code, r²SCAN single point (20 atoms, 75 k-points): 8 s on 4 vCPUs (AMD EPYC).", "Our DFT code, HSE06 single point with band energies (20 atoms, 36 k-points, bands at 4 k-points): 67 s on 16 vCPUs (AMD EPYC).", "Our DFT code, r²SCAN single point with band energies (20 atoms, 96 k-points, bands at 4 k-points): 11 s on 4 vCPUs (AMD EPYC).", "Our DFT code, r²SCAN DFPT Γ-point phonons, permittivity and Born charges with their ground state (20 atoms, 75 k-points, further k-points of its own for the field's response): 37 s on 16 vCPUs (AMD EPYC).", "pydefect, finite-size charge corrections, 28 runs: 2 to 3 s each on 4 vCPUs (AMD EPYC), summing to 70 s.", "Its runs, timed or not, include those on the perfect crystal, and the semilocal search for the defect's structures."]}}